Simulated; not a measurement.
{"property": "binding of a point defect to a dislocation", "host": "ZnTe", "host_structure": "zinc-blende", "dislocation": "perfect screw dislocation", "burgers_vector": "1/2⟨110⟩, 4.32 Å long", "line": "⟨110⟩", "form": "another bonding, which relaxed from the start 'glide set, reconstructed with a double period'", "defect": "Zn vacancy", "series": ["Substitutes for Zn, and its vacancy, at the perfect screw dislocation (glide set) in ZnTe, by defect", "Zn vacancy at the dislocations of ZnTe, by dislocation"], "definition": "The defect's energy in the perfect crystal less that at its best place found at the core, each over the same cell without it, so that a positive value means attraction. The defect is defined by the atoms added and removed, and may take any shape. The main value has the Fermi level at the middle of each method's own gap, and on each side the charge that HSE06 makes stable there, among those found. The cores' own bands keep their filling.", "cell": "A periodic cell of 576 atoms, 17.3 Å long along the line, has two straight dislocations of opposite sign. Each lies 21 Å from the nearest other, and the cell was strained to cancel its mean stress, except along the line. They were begun undissociated, and the cell is too small for widely split partials. One dislocation takes the defect.", "method": "Plane-wave PAW DFT in our DFT code, at 0 K, with no vibrations or spin–orbit coupling. Every run has a cutoff of 330 eV (the middle of its fade, and below the program's default for many elements), with our DFT code's larger frozen core for Te, and Gaussian smearing of 0.01 eV. r²SCAN relaxed the structures, at its own lattice. The values in HSE06 and a dielectric-dependent r²SCAN hybrid (12.7% exact exchange, which is 1/ε∞ in r²SCAN) are single points on those. Each supercell's energy follows our DFT code's search for lower electronic states, magnetic ones included. The reference is a perfect supercell of 576 atoms with the same length along the line. Forces are under 0.02 eV/Å, at the k-point (¼, ¼, ¼). Charged cells have Kumagai and Oba's correction, with r²SCAN's static permittivity (a mean of 10.5), and the two cells are aligned by the potential at the atoms farthest from the cores. A charge counts only where our own test finds its carriers bound to the defect, and not spread through the cell or along a core. A carrier that only a hybrid's own relaxation would trap is missed.", "search": "At the core the learned potential PET-MAD made 56 relaxations, from unlike sites and from random leaps. At each charge of the main search another learned potential relaxed 36 starts. In 84 more in all, a neighbour had filled the vacancy. DFT relaxed 32 structures: the lowest of those and some sites picked for their strain or bonding, and at other charges its own lowest and some with a bond opened. The perfect crystal was searched likewise, with 9 in DFT.", "known_errors": "This kind of calculation missed its small check against measurements. In Si, r²SCAN binds neutral O 44% and neutral B 90% more strongly than measured, and neutral Au 53% more weakly, though measurements average over sites. A weaker check of sites, mostly against images of nitride alloys, passed with 9 of 10: in eight cases in GaN, AlN and diamond (four from one experiment) r²SCAN puts the solute on the observed side of the core, as its size alone would, and in GaN it picks the dislocation that gathers more Al, but not the one that gathers more Mg. Binding energies in other hosts, and the charge levels, are unchecked. In 15 repeats, a cell with 1.8 times the atoms changed r²SCAN's binding by 0.025 eV (3%) on average, and by up to 0.08 eV (20%) for a charged dopant in GaAs. In 5, a longer line changed it by 0.016 eV (1%) on average. In 29 random cases, two searches from different seeds, one twice as wide and neither with exchanges of atoms, gave main values within 0.05 eV in 25. For a vacancy and an interstitial in SiC they differed by 0.6 and 0.7 eV (19 and 66%). In 6 cases the energy at some charge differed by over 0.1 eV, so the other charges and the levels are less sure. On 67 bindings in 14 semiconductors, r²SCAN in VASP differed by 0.024 eV (2%) on average, and at most by 0.18 eV (43%), for Cu in InP. That leaves out five in which VASP ended in another spin state, and those in which it gave no value. In 58 tests of r²SCAN, PBEsol and RPBE on small cells, these settings gave forces within 0.5% of those at 600 eV with the default cores.", "charge": {"at_the_core": -2, "in_the_perfect_crystal": -2}, "binding_energy_eV": {"r²SCAN": 0.73, "HSE06": 0.74, "dielectric-dependent r²SCAN hybrid": 0.75}, "agreement": "All find attraction. They span 0.02 eV, or 3% of their mean size.", "by_charge": {"+2": {"r²SCAN at the core": "1 Te at 2.05 Å from the defect's middle, 0.0 μB, but not stable while the clean core is neutral, so the core itself may hold these carriers", "r²SCAN in the perfect crystal": "4 Te at 2.48–2.50 Å from the defect's middle, 0.0 μB, and metastable, as freeing carriers to a band gains 0.11 eV"}, "+1": {"r²SCAN at the core": "1 Te at 1.35 Å from the defect's middle, 1.0 μB, but not stable while the clean core is neutral, so the core itself may hold these carriers", "r²SCAN in the perfect crystal": "leaves holes in a band"}, "0": {"r²SCAN at the core": "3 Te at 2.29–2.96 Å from the defect's middle, 0.0 μB", "r²SCAN in the perfect crystal": "4 Te at 2.47–2.49 Å from the defect's middle, 0.0 μB", "binding_eV": {"r²SCAN": 1.64, "HSE06": 2.17}}, "−1": {"r²SCAN at the core": "3 Te at 2.33–2.45 Å from the defect's middle, 1.0 μB", "r²SCAN in the perfect crystal": "4 Te at 2.48–2.51 Å from the defect's middle, 1.0 μB", "binding_eV": {"r²SCAN": 1.06, "HSE06": 1.26}}, "−2": {"r²SCAN at the core": "3 Te at 1.83–2.64 Å from the defect's middle, 0.0 μB", "r²SCAN in the perfect crystal": "4 Te at 2.48 Å from the defect's middle, 0.0 μB", "binding_eV": {"r²SCAN": 0.73, "HSE06": 0.74}}}, "charge_levels": {"about": "Transitions between the charges that count, in eV above the perfect crystal's valence edge, so with no shallow, hydrogen-like ones. HSE06 has only the charges that r²SCAN makes stable, or nearly so, in or near its gap, at the core or in the crystal. The core's are given only within the window in which the clean core stays neutral, as judged by the clean array's bands and by opening or forming a bond to trap two carriers, with like trials of one. Here it's narrowed by a deeper trap, which separate runs found by relaxing a guest's charged form without the guest.", "r²SCAN": {"crystal's_gap": 1.8, "in_the_perfect_crystal": {"0/−1": 0.11, "−1/−2": 0.32}, "window": [0.12, 1.45], "at_the_core": {"0/−2": 0.67}, "binding_eV_with_the_Fermi_level_at_the_window's_ends": [1.63, 0.73]}, "HSE06": {"crystal's_gap": 2.24, "in_the_perfect_crystal": {"0/−1": 0.15, "−1/−2": 0.41}, "window": [0.3, 1.84], "at_the_core": {"0/−2": 0.99}, "binding_eV_with_the_Fermi_level_at_the_window's_ends": [2.02, 0.74]}}, "by_place": {"about": "r²SCAN's binding at each unlike place that it relaxed, with the charge −2 there and in the perfect crystal.", "columns": ["x from the core's middle (Å)", "y", "the clean site's volume (% over the crystal's)", "nearest atoms", "binding (eV)"], "rows": [[-0.8, 0.4, 12.7, "3 Te at 1.83–2.64 Å from the defect's middle", 0.73], [-0.8, 0.4, 12.7, "3 Te at 1.83–2.61 Å from the defect's middle", 0.7], [-1.2, 0.5, 12.7, "1 Zn + 2 Te at 1.75–2.49 Å from the defect's middle", 0.65], [-4.7, 0.3, -1.4, "4 Te at 2.36–2.78 Å from the defect's middle", 0.44], [2.9, 0.1, 0.4, "4 Te at 2.40–2.91 Å from the defect's middle", 0.43], [1.6, 3.7, 2.0, "4 Te at 2.26–2.96 Å from the defect's middle", 0.35], [-3.2, -3.3, 2.9, "4 Te at 2.32–2.75 Å from the defect's middle", 0.32], [10.6, -10.4, 0.2, "4 Te at 2.46–2.49 Å from the defect's middle", 0.01, "between the dislocations"]]}, "structures_in_r²SCAN": {"about": "Of the main states. Atoms are given in Å from the middle of the defect, with z along the line, and at the core y normal to {111}. The crystal's nearest neighbours are 2.65 Å apart.", "clean_core": {"period_ang": 4.32, "in_8.65_ang_of_line": {"rings_of_3_4_5_or_7_atoms": {}, "atoms_without_their_four_usual_neighbours": {"Te bonded to 3 Zn": 2, "Zn bonded to 3 Te": 2}}, "shortest_and_longest_bonds_ang": {"Zn–Te": [2.5, 2.8]}, "least_and_greatest_bond_angle_deg": [86, 134]}, "at_the_core": {"ang_from_the_core's_middle": 0.9, "clean_site's_Voronoi_volume_percent_over_the_crystal's": 12.7, "clean_site's_neighbours": {"Te": 3}, "electron's_potential_energy_at_the_clean_site_over_the_far_atoms'_eV": -0.14, "nearest_atoms": "3 Te at 1.83–2.64 Å from the defect's middle", "ang_off_its_site": 0.5, "host_atoms_that_moved_over_0.3_bonds": 1, "moment_added_to_the_cell_muB": 0.0, "charge_correction_eV": 0.25, "atoms": ["Te 1.48 -1.00 -0.40", "Te -0.19 2.39 -0.14", "Te -2.31 -0.96 0.85", "Zn 2.81 -0.33 -2.60", "Zn 3.79 -0.43 0.65", "Zn -3.73 -0.16 -1.23", "Zn 1.55 -3.59 -0.45", "Zn 2.22 3.34 -0.55", "Zn -0.42 0.01 -4.08", "Zn -1.41 3.36 1.96", "Te 1.63 -1.18 3.73", "Zn -1.43 3.46 -2.10", "Zn -2.40 -3.55 1.17", "Te 3.62 2.29 1.42", "Te -2.66 -1.08 -3.50", "Zn -0.39 0.03 4.58", "Te -1.03 -4.53 -0.85", "Zn -3.84 -0.19 2.76"]}, "in_the_perfect_crystal": {"nearest_atoms": "4 Te at 2.48 Å from the defect's middle", "ang_off_its_site": 0.0, "host_atoms_that_moved_over_0.3_bonds": 0, "moment_added_to_the_cell_muB": 0.0, "charge_correction_eV": 0.26, "atoms": ["Te 1.17 -0.83 2.02", "Te 1.17 -0.83 -2.02", "Te 0.00 2.48 0.00", "Te -2.34 -0.83 0.00", "Zn 2.37 3.50 0.00", "Zn -1.18 3.50 2.06", "Zn -1.18 3.50 -2.06", "Zn -3.70 -0.05 -2.06", "Zn -2.51 -3.40 0.00", "Zn -3.70 -0.05 2.06", "Zn 3.63 -0.05 2.18", "Zn 1.26 -3.40 2.18", "Zn 3.63 -0.05 -2.18", "Zn 1.26 -3.40 -2.18", "Zn 0.08 -0.05 4.23", "Zn 0.08 -0.05 -4.23"]}}, "run_times": ["r²SCAN relaxation of the host alone in the dipole's cell, with a search for lower electronic states, in our DFT code (576 atoms): 56 s on one H100.", "a search of a defect's sites and shapes, with the learned potential PET-MAD, 2 runs (576 atoms): 230 to 263 s each on 16 vCPUs (AMD EPYC 9755).", "r²SCAN relaxation of the defect in the dipole's cell, with a search for lower electronic states, in our DFT code, 32 runs (575 atoms): 52 to 342 s each on one H100.", "relaxations with a learned potential, and not DFT, 17 runs (575 atoms): 2 to 12 s each on one shared H100.", "HSE06 single point of the defect in the dipole's cell, with a search for lower electronic states, in our DFT code, 4 runs (575 atoms): 125 to 134 s each on one H100.", "HSE06 single point of the host alone in the dipole's cell, with a search for lower electronic states, in our DFT code (576 atoms): 124 s on one H100.", "r²SCAN relaxation of carriers that the clean core traps, in the dipole's cell, with a search for lower electronic states, in our DFT code, 8 runs (576 atoms): 65 to 171 s each on one H100.", "r²SCAN relaxation of the host after the guest has left, in the dipole's cell, with a search for lower electronic states, in our DFT code (576 atoms): 72 s on one H100.", "HSE06 single point of carriers that the clean core traps, in the dipole's cell, with a search for lower electronic states, in our DFT code (576 atoms): 128 s on one H100.", "dielectric-dependent r²SCAN hybrid single point of the defect in the dipole's cell, with a search for lower electronic states, in our DFT code (575 atoms): 178 s on one H100.", "dielectric-dependent r²SCAN hybrid single point of the host alone in the dipole's cell, with a search for lower electronic states, in our DFT code (576 atoms): 191 s on one H100.", "r²SCAN relaxation of the host alone in the perfect supercell, with a search for lower electronic states, in our DFT code (576 atoms): 49 s on one H100.", "r²SCAN relaxation of the defect in the perfect supercell, with a search for lower electronic states, in our DFT code, 9 runs (575 atoms): 53 to 329 s each on one H100.", "HSE06 single point of the defect in the perfect supercell, with a search for lower electronic states, in our DFT code, 4 runs (575 atoms): 137 to 1,157 s each on one H100.", "HSE06 single point of the host alone in the perfect supercell, with a search for lower electronic states, in our DFT code (576 atoms): 127 s on one H100.", "dielectric-dependent r²SCAN hybrid single point of the defect in the perfect supercell, with a search for lower electronic states, in our DFT code (575 atoms): 205 s on one H100.", "dielectric-dependent r²SCAN hybrid single point of the host alone in the perfect supercell, with a search for lower electronic states, in our DFT code (576 atoms): 191 s on one H100."]}